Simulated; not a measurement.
{"formula": "Cu3AsSe4", "space_group": "I-42m", "property": "Seebeck coefficient against doping and temperature", "of": {"carriers": "electrons"}, "method": {"name": "Boltzmann equation at a constant relaxation time, on HSE06's bands with spin–orbit coupling, as our own script fitted them to its levels and r²SCAN's", "program": "The DFT code and BoltzTraP2 26.3.1", "known_error": "In our tests on five undoped semimetals at 300 K, it had the wrong sign in two, and missed the measured coefficients by 8 to 79 μV/K, while it gave another, Fe₂VAl, a false gap of about 1 eV. Our only test on a doped crystal whose bands overlap by over 0.1 eV in r²SCAN was Cu₃SbSe₄, which is really a semiconductor, and there it missed measured coefficients by up to 370 μV/K."}, "notes": ["BoltzTraP2 interpolated the bands from 560 k-points that symmetry leaves distinct, and misses further points near the edges by about 1 meV.", "Each mass is that of one parabolic band with as many electrons and the same conductivity or Seebeck coefficient. Those are of the electrons alone, and count the undoped crystal's own among them.", "The values without an axis are for grains of all orientations side by side.", "While one sign of carrier conducts, the coefficient depends on how the relaxation time changes with energy, and not on its length. The second set of values has scattering in proportion to the density of states, which in doped crystals missed measurements by more, nearly always falling short, and sometimes had the wrong sign. Among undoped semimetals it had the measured sign in CoSi, NbP, NbAs and TaAs, but on r²SCAN's bands not in Fe₂VAl.", "Doping only moves the Fermi level in the static crystal's bands, which is crude at 10²¹ per cm³. Phonon drag and polarons are left out, and whether the crystal can be so doped or so heated isn't calculated.", "The remaining notes are on the crystal's structure and ground state.", "r²SCAN puts Cu's and Ag's filled d levels too high, so such a compound's gap is typically 0.6 to 1.1 eV too narrow, and can close."], "caution": "Some of these results are doubtful; see the notes after them.", "values": {"net_doping_per_cm3": [1e+18, 1e+19, 1e+20, 1e+21], "seebeck_coefficient_microvolt_per_K": {"300 K": [2, -3, -35, -24], "600 K": [14, 9, -35, -52], "900 K": [28, 24, -13, -73]}, "seebeck_coefficient_with_scattering_by_density_of_states_microvolt_per_K": {"300 K": [-28, -32, -36, 4], "600 K": [-24, -25, -30, 7], "900 K": [-14, -14, -18, 5]}, "seebeck_coefficient_by_axis_microvolt_per_K": {"a": {"300 K": [-3, -7, -39, -29], "600 K": [3, -2, -46, -58], "900 K": [8, 4, -33, -81]}, "c": {"300 K": [11, 7, -24, 6], "600 K": [42, 37, -4, -11], "900 K": [76, 73, 42, -28]}}, "conductivity_over_relaxation_time_1e18_per_ohm_m_s": {"300 K": [8.0, 8.1, 9.6, 39], "600 K": [11, 11, 12, 38], "900 K": [16, 16, 16, 37]}, "conductivity_over_relaxation_time_by_axis_1e18_per_ohm_m_s": {"a": {"300 K": [8.4, 8.4, 10, 50], "600 K": [12, 12, 13, 49], "900 K": [17, 17, 17, 47]}, "c": {"300 K": [7.3, 7.3, 8.1, 16], "600 K": [9.9, 9.8, 9.7, 16], "900 K": [13, 13, 12, 16]}}, "undoped_seebeck_coefficient_microvolt_per_K": {"300 K": 2, "600 K": 15, "900 K": 28}, "undoped_seebeck_coefficient_with_scattering_by_density_of_states_microvolt_per_K": {"300 K": -28, "600 K": -24, "900 K": -14}, "undoped_seebeck_coefficient_by_axis_microvolt_per_K": {"a": {"300 K": -2, "600 K": 3, "900 K": 9}, "c": {"300 K": 12, "600 K": 42, "900 K": 76}}, "undoped_conductivity_over_relaxation_time_1e18_per_ohm_m_s": {"300 K": 8.0, "600 K": 11, "900 K": 16}, "undoped_conductivity_over_relaxation_time_by_axis_1e18_per_ohm_m_s": {"a": {"300 K": 8.4, "600 K": 12, "900 K": 17}, "c": {"300 K": 7.3, "600 K": 9.9, "900 K": 13}}, "undoped_carriers_of_each_sign_per_cm3": {"300 K": 5.8e+19, "600 K": 8.7e+19, "900 K": 1.4e+20}, "fermi_level_above_the_conduction_band_bottom_eV": {"300 K": [0.09, 0.1, 0.15, 0.44], "600 K": [0.1, 0.11, 0.15, 0.43], "900 K": [0.11, 0.11, 0.15, 0.41]}, "conductivity_mass_in_electron_masses": {"300 K": [0.33, 0.33, 0.36, 0.72], "600 K": [0.39, 0.39, 0.42, 0.74], "900 K": [0.47, 0.47, 0.5, 0.78]}, "seebeck_mass_in_electron_masses": {"300 K": [0.48, 0.48, 0.46, 0.79], "600 K": [0.51, 0.51, 0.53, 0.87], "900 K": [0.6, 0.6, 0.62, 0.89]}, "highest_power_factor_over_relaxation_time_1e10_W_per_m_K2_s": {"300 K": 3.0, "600 K": 10, "900 K": 20}, "doping_at_that_power_factor_per_cm3": {"300 K": 4e+20, "600 K": 1e+21, "900 K": 1e+21}, "seebeck_coefficient_at_that_power_factor_microvolt_per_K": {"300 K": -37, "600 K": -52, "900 K": -73}, "overlap_of_these_bands_eV": 0.16}, "structure": {"cell": {"a": 5.567, "c": 11.045}, "sites": [["Cu", "2a", 0, 0, 0], ["Cu", "4d", 0, 0.5, 0.25], ["As", "2b", 0, 0, 0.5], ["Se", "8i", 0.2463, 0.2463, 0.1289]], "relaxed_in": "r²SCAN", "starting_structure": "a calculated one from the Materials Project"}, "ground_state": {"method": "r²SCAN", "program": "dft", "energy_above_hull_meV_per_atom": 0, "magnetic_order": "none"}, "notes_on_the_results": {"notes": ["The bands are r²SCAN's, corrected by a fit to HSE06's own levels at 60 k-points. Near the edges the fit misses a point that is left out of it by about 24 meV, on average.", "The bands have an overlap of 0.16 eV, against an overlap of 0.50 eV in r²SCAN with spin–orbit coupling. A narrow gap or an overlap can change much with the method, and these results with it. HSE06 was made self-consistent on a thin k-mesh, which can widen a narrow gap by about 0.05 eV.", "Within 0.3 eV of their bottom, the conduction bands have minima at the zone-boundary point k = (0.5, 0.5, 0) (2 valleys) and at Γ (one valley, 0.23 eV higher). Here k is in the reciprocal axes of the conventional cell. Near the valence band's top the fit misses one of HSE06's own levels by 51 meV. Near the conduction band's bottom the fit misses one of HSE06's own levels by 50 meV, so a valley there may be only the fit's, and the electrons' masses and coefficients may be well off. Valleys with a barrier of under 15 meV between them count as one.", "If the real crystal has a gap, even HSE06 may leave it too narrow or closed, since the structure was relaxed without one, which can move the bonds that set it.", "The undoped crystal's own electrons and holes change the coefficient by 10 μV/K or more up to 10²⁰ per cm³ at 300 K, up to 10²⁰ at 600 K and up to 10²⁰ at 900 K, and the second set's often at heavier doping and lower temperature too. Those values, of which some even have their sign reversed, hang on the overlap, and on giving electrons and holes the same relaxation time.", "The undoped values hang on the overlap, and the coefficient above all on the assumption that electrons and holes have the same relaxation time. At 300, 600 and 900 K the two sets disagree even in its sign, so the bands alone don't settle it.", "The highest power factor is sought among the dopings of 10¹⁷ to 10²¹ per cm³ that give the coefficient the carriers' own sign, and leave the Fermi level within 0.5 eV of the overlap. At 600 and 900 K it is still rising at one of those limits. At 300, 600 and 900 K its coefficient is under 100 μV/K in size, so the carriers' own conduction of heat would leave a poor thermoelectric.", "The remaining notes are on the crystal's structure and ground state.", "Learned potentials relaxed some other structures of this formula and put them higher, and DFT didn't calculate them, so one may still be lower."]}, "run_times": {"this_property": ["r²SCAN+SOC single point with band energies, 14 runs (8 atoms, 288 k-points): from 41 s (bands at 6 k-points) to 2.2 min (bands at 89 k-points) on 16 vCPUs, summing to 18 min.", "Gaussian-process model of a hybrid's correction to the bands, 5 runs: 3 to 4 s each on 4 vCPUs (AMD EPYC), summing to 17 s.", "HSE06+SOC single point with band energies, 4 runs (8 atoms, 3×3×3 k-mesh, light settings): from 4.5 min to 10 min (both of those: bands at 12 k-points) on 16 vCPUs, summing to 26 min.", "BoltzTraP2, band interpolation and Boltzmann transport (8 atoms, 12 bands, 560 irreducible k-points): 22 s on 4 vCPUs (AMD EPYC).", "BoltzTraP2, band interpolation and search for valleys (8 atoms, 12 bands, 560 irreducible k-points): 18 s on 4 vCPUs (AMD EPYC).", "Together these used 12 vCPU-hours."]}}